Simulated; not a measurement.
{"formula": "Cu3V(PO4)4", "space_group": "Pm", "property": "electric field gradients and quadrupole couplings", "method": {"name": "r²SCAN", "program": "dft", "known_error": "In our tests on 74 crystals, none a known magnet or with a U, 83 quadrupole couplings lay typically 10% from the measured ones, but small ones can be far off, and in four salts with nearly degenerate d orbitals Fe's Mössbauer splittings were mostly 1.6 to 3 times too large."}, "notes": ["The gradients are for atoms at rest. Vzz is the tensor's principal value of largest size. A coupling is the size of eQVzz/h, for the isotope's tabulated quadrupole moment Q (Stone, IAEA, INDC(NDS)-0833, 2021). A site's number counts its element's sites in the structure's order.", "The gradients are those of the magnetic state, whose order, uneven filling of the orbitals or slight distortion can give a site a gradient or an asymmetry that the structure's symmetry forbids. Where it makes a site's atoms differ, the largest is given. An NQR line leaves out the hyperfine field of that order, which would split it.", "The remaining notes are on the crystal's structure and ground state.", "Without a U, r²SCAN can turn an insulating oxide or halide with moments into a metal.", "r²SCAN can give a metal moments that are too large, or that the real one lacks, and can choose the wrong order."], "caution": "Some of these results are doubtful; see the notes after them.", "values": {"sites": {"Cu1": {"Vzz_1e21_V_per_m2": 4.47, "asymmetry": 0.4, "Vzz_axis": "towards a neighbouring O", "isotope": "63Cu", "quadrupole_coupling_size_MHz": 23.8, "highest_NQR_line_MHz": 12.2}, "Cu2": {"Vzz_1e21_V_per_m2": 13.2, "asymmetry": 0.3, "Vzz_axis": "towards a neighbouring O", "isotope": "63Cu", "quadrupole_coupling_size_MHz": 70.2, "highest_NQR_line_MHz": 35.6}, "Cu3": {"Vzz_1e21_V_per_m2": 13.0, "asymmetry": 0.46, "Vzz_axis": "towards a neighbouring O", "isotope": "63Cu", "quadrupole_coupling_size_MHz": 69.3, "highest_NQR_line_MHz": 35.8}, "V": {"Vzz_1e21_V_per_m2": 7.6, "asymmetry": 0.39, "isotope": "51V", "quadrupole_coupling_size_MHz": 9.56, "highest_NQR_line_MHz": 2.02}, "P1": {"Vzz_1e21_V_per_m2": 1.4, "asymmetry": 0.33}, "P2": {"Vzz_1e21_V_per_m2": -4.54, "asymmetry": 0.25}, "P3": {"Vzz_1e21_V_per_m2": -4.35, "asymmetry": 0.32}, "P4": {"Vzz_1e21_V_per_m2": 5.49, "asymmetry": 0.14}, "O1": {"Vzz_1e21_V_per_m2": 9.29, "asymmetry": 0.62, "isotope": "17O", "quadrupole_coupling_size_MHz": 5.75, "highest_NQR_line_MHz": 1.62}, "O2": {"Vzz_1e21_V_per_m2": 9.89, "asymmetry": 0.49, "isotope": "17O", "quadrupole_coupling_size_MHz": 6.12, "highest_NQR_line_MHz": 1.76}, "O3": {"Vzz_1e21_V_per_m2": 9.77, "asymmetry": 0.45, "isotope": "17O", "quadrupole_coupling_size_MHz": 6.05, "highest_NQR_line_MHz": 1.75}, "O4": {"Vzz_1e21_V_per_m2": 9.73, "asymmetry": 0.44, "isotope": "17O", "quadrupole_coupling_size_MHz": 6.02, "highest_NQR_line_MHz": 1.74}, "O5": {"Vzz_1e21_V_per_m2": 7.43, "asymmetry": 0.36, "isotope": "17O", "quadrupole_coupling_size_MHz": 4.6, "highest_NQR_line_MHz": 1.35}, "O6": {"Vzz_1e21_V_per_m2": 9.5, "asymmetry": 0.19, "isotope": "17O", "quadrupole_coupling_size_MHz": 5.88, "highest_NQR_line_MHz": 1.75}, "O7": {"Vzz_1e21_V_per_m2": 9.2, "asymmetry": 0.34, "isotope": "17O", "quadrupole_coupling_size_MHz": 5.69, "highest_NQR_line_MHz": 1.67}, "O8": {"Vzz_1e21_V_per_m2": 9.36, "asymmetry": 0.72, "isotope": "17O", "quadrupole_coupling_size_MHz": 5.8, "highest_NQR_line_MHz": 1.61}, "O9": {"Vzz_1e21_V_per_m2": 7.72, "asymmetry": 0.96, "isotope": "17O", "quadrupole_coupling_size_MHz": 4.78, "highest_NQR_line_MHz": 1.27}, "O10": {"Vzz_1e21_V_per_m2": -7.92, "asymmetry": 0.49, "isotope": "17O", "quadrupole_coupling_size_MHz": 4.9, "highest_NQR_line_MHz": 1.41}, "O11": {"Vzz_1e21_V_per_m2": -9.88, "asymmetry": 0.38, "isotope": "17O", "quadrupole_coupling_size_MHz": 6.12, "highest_NQR_line_MHz": 1.79}, "O12": {"Vzz_1e21_V_per_m2": 9.0, "asymmetry": 0.59, "isotope": "17O", "quadrupole_coupling_size_MHz": 5.57, "highest_NQR_line_MHz": 1.58}}}, "structure": {"cell": {"a": 4.777, "b": 5.793, "c": 9.631, "beta": 90.27}, "sites": [["Cu", "1a", 0, 0, 0], ["Cu", "1a", 0.3537, 0, 0.51], ["Cu", "1b", 0.5218, 0.5, 0.9488], ["V", "1b", 0.8923, 0.5, 0.4468], ["P", "1a", 0.547, 0, 0.8191], ["P", "1a", 0.8621, 0, 0.3147], ["P", "1b", 0.3154, 0.5, 0.6326], ["P", "1b", 1.0474, 0.5, 0.1255], ["O", "1a", 0.1754, 0, 0.3375], ["O", "1a", 0.2327, 0, 0.8408], ["O", "1a", 0.5949, 0, 0.6618], ["O", "1a", 0.7714, 0, 0.1658], ["O", "1b", 0.0908, 0.5, 0.2926], ["O", "1b", 0.2866, 0.5, 0.7855], ["O", "1b", 0.6205, 0.5, 0.5841], ["O", "1b", 0.7329, 0.5, 0.1138], ["O", "2c", 0.1995, 0.2895, 0.0671], ["O", "2c", 0.1495, 0.3024, 0.5565], ["O", "2c", 0.7058, 0.2052, 0.8889], ["O", "2c", 0.7286, 0.216, 0.3925]], "relaxed_in": "r²SCAN", "starting_structure": "a calculated one from the Alexandria database"}, "ground_state": {"method": "r²SCAN", "program": "dft", "energy_above_hull_meV_per_atom": 86, "magnetic_order": "ferrimagnetic", "kind_of_order_is_decided_in_this_method": false}, "notes_on_the_results": {"notes": ["By Löwdin's projections, Cu1's d orbitals hold 9.04 electrons, and dxy + dx²−y² − (dxz + dyz)/2 − dz² is +0.25, with z along the axis of Vzz; Cu2's d orbitals hold 9.23 electrons, and dxy + dx²−y² − (dxz + dyz)/2 − dz² is +0.62, with z along the axis of Vzz; Cu3's d orbitals hold 9.12 electrons, and dxy + dx²−y² − (dxz + dyz)/2 − dz² is +0.46, with z along the axis of Vzz. These counts move charge from anions to cations, so they compare only between sites with like neighbours, and to about 0.03 electron. A positive imbalance makes Vzz more positive, but uneven p orbitals, which aren't counted, often outweigh it.", "At V, P1, P2, P3, P4, O1, O2, O3, O4, O5, O6, O7, O8, O9, O10, O11 and O12, a coarser mesh of k-points may change the gradient by up to a quarter, or by 0.04 × 10²¹ V/m² where it is small.", "Where the asymmetry is near 1, Vzz's sign and axis say little.", "The remaining notes are on the crystal's structure and ground state.", "The crystal's relaxation moved far from the starting structure.", "The magnetic order is undecided, since the lowest states are too close to rank with confidence."]}, "run_times": {"this_property": ["r²SCAN single point with electric field gradients, 2 runs (24 atoms, spin-polarised): 2.2 min (336 k-points) and 4.0 min (700 k-points) on 16 vCPUs (AMD EPYC).", "r²SCAN single point (24 atoms, 384 k-points, spin-polarised): 3.1 min on 16 vCPUs (AMD EPYC).", "Together these used 2.5 vCPU-hours."]}}